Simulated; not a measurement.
{"formula": "CrAsO4", "space_group": "I4_1md", "property": "refractive index and optical absorption", "method": {"name": "r²SCAN+U by independent particles, moved to HSE06's gap, without excitons, local fields, phonons or spin–orbit coupling", "program": "dft", "known_error": "We have no test on magnets, and in our tests on 54 other crystals with direct gaps over 1.2 eV, it missed the refractive index measured below the gap by 3% on average."}, "notes": ["The onsets share the error of HSE06's gap. In our tests on 44 magnetic insulators of 3d metals, HSE06 missed the measured gap, mostly an edge of absorption, by 0.7 eV on average, and was usually too wide.", "The remaining notes are on the crystal's structure and ground state.", "In our tests on oxides, the gap in r²SCAN with a U missed measured ones by 0.5 eV on average, and was about as often too wide as too narrow.", "r²SCAN+U can choose the wrong magnetic order, or give one to a crystal that really has none."], "caution": "Some of these results are doubtful; see the notes after them.", "structure": {"cell": {"a": 6.278, "c": 5.844}, "sites": [["Cr", "4a", 0, 0, 0], ["As", "4a", 0, 0, 0.4829], ["O", "8b", 0, 0.1903, 0.7266], ["O", "8b", 0, 0.1907, 0.2587]], "relaxed_in": "r²SCAN+U (U = 1 eV on Cr)", "starting_structure": "a calculated one from the Open Quantum Materials Database"}, "values": {"refractive_index_at_long_wavelengths": 2.14, "electronic_permittivity": 4.58, "refractive_index_at_589_nm": 2.2, "refractive_index_at_589_nm_by_polarisation": {"across c": 2.14, "along c": 2.32}, "birefringence_at_long_wavelengths": 0.162, "birefringence_at_589_nm": 0.173, "abbe_number": null, "onset_of_direct_absorption_at_1_per_μm_eV": 3.23, "onset_above_band_gap_eV": 1.05, "onset_of_direct_absorption_at_10_per_μm_eV": 4.79, "direct_absorption_at_589_nm_per_μm": 0, "efficiency_of_an_ideal_solar_cell_0.5_μm_thick_by_direct_absorption_percent": 3.0}, "ground_state": {"method": "r²SCAN+U", "program": "dft", "energy_above_hull_meV_per_atom": 26, "magnetic_order": "antiferromagnetic"}, "notes_on_the_results": {"notes": ["Every transition is moved up by 1.28 eV, which makes the least direct gap 2.46 eV, as in HSE06. The band gap in HSE06 is 2.19 eV, and without phonons nothing is absorbed between the two.", "The transition across r²SCAN+U's least direct gap is forbidden or nearly so: its Kane energy 2|p|²/m is under 0.01 eV. The first transition at that point whose mean Kane energy is 1 eV or more lies 1.21 eV higher.", "Direct absorption that is under 1 per μm, but can still matter in a thick piece, begins at the least direct gap of 2.46 eV.", "Some polarisation reaches 1 per μm at 3.13 eV, and at 3.37 eV all of them do, a spread of 0.24 eV. By axis, it is first reached at 3.16 eV across c and 3.37 eV along c.", "Up to 9 eV, the mean ε₂, smoothed by 0.1 eV, has a peak of 6.6 at 7.9 eV.", "The mean index rises by 0.0529 from 656 to 486 nm, for an Abbe number of 22.8, which doesn't count, since the crystal absorbs at or near those wavelengths.", "Sunlight (AM1.5G) offers 10.8 mA/cm² above the band gap of 2.19 eV, of which a film 500 nm thick on a mirror, with no reflection at its front, absorbs 1.8 by direct transitions. With only the radiative loss of a perfect absorber with that gap, a film's efficiency would be 3.0%. That is as uncertain as the absorption near the edge.", "The shift exceeds the gap that it corrects, so the strength of the absorption near the edge is uncertain. Where that absorption is strong, the index is uncertain too, even at long wavelengths. In a magnet one shift for all transitions is crude, and those within an ion's own shell, which colour many such crystals, are missing.", "The order of its spins splits polarisations that the given structure makes alike, so the spread of the onsets is unsure, and the birefringence may owe something to that order.", "The remaining notes are on the crystal's structure and ground state.", "The crystal lies 26 meV per atom above another structure of this formula, one from our own calculations in space group Pbcn.", "Another structure of this formula, one from the Materials Project in space group Imma, lies 9 meV per atom below the crystal."]}, "run_times": {"this_property": ["HSE06 single point (24 atoms, 32 k-points, spin-polarised): 46 s on 16 vCPUs (Intel Xeon).", "r²SCAN+U single point with independent-particle optics (24 atoms, 180 k-points, 184 bands, k·p interpolation between the k-points, spin-polarised): 1.9 min on 16 vCPUs (Intel Xeon).", "r²SCAN+U single point with independent-particle optics (24 atoms, 180 k-points, 1 k-point for the optics, 50 empty bands, spin-polarised): 54 s on 16 vCPUs (Intel Xeon).", "Together these used 57 vCPU-minutes."]}}